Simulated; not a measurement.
{"formula": "La3Rh2IrSn3", "space_group": "P-62m", "property": "Bader charges", "method": {"name": "r²SCAN, with Bader's analysis of the density", "program": "our DFT code", "known_error": "In our tests on over 100 crystals, our DFT code's and VASP's mean charges of an element differed by 0.01 e in the median, and by about 0.3 e at most, in perchlorates, where our DFT code's match a calculation with all the electrons."}, "notes": ["A Bader charge is not an oxidation state: in a salt it's usually smaller, and in an alloy it also counts how the atoms share the space.", "Our own script averages the atoms' charges, and gives any maximum of the density on a bond between two like atoms of a non-metal or metalloid to those atoms.", "Electrons between the atoms, as in an electride, count as an atom's unless the density has a maximum there.", "The values leave out spin–orbit coupling."], "values": {"mean_charges_e": {"La": 1.42, "Rh": -1.29, "Ir": -1.48, "Sn": -0.07}, "mean_basin_volumes_Å3": {"La": 21.6, "Rh": 24.7, "Ir": 24.4, "Sn": 23.1}}, "structure": {"cell": {"a": 7.523, "c": 4.237}, "sites": [["La", "3f", 0.4153, 0, 0], ["Rh", "2d", "1/3", "2/3", 0.5], ["Ir", "1a", 0, 0, 0], ["Sn", "3g", 0.7546, 0, 0.5]], "relaxed_in": "r²SCAN", "starting_structure": "a calculated one from the Open Quantum Materials Database"}, "ground_state": {"method": "r²SCAN", "program": "our DFT code", "energy_above_hull_meV_per_atom": 2, "magnetic_order": "none"}, "run_times": {"this_property": ["Our DFT code, r²SCAN single point with Bader charges (9 atoms, 588 k-points): 38 s on 4 vCPUs (AMD EPYC)."]}}